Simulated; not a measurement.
{"formula": "Ba3In2WO9", "space_group": "Immm", "property": "band gap under pressure", "method": {"name": "r²SCAN, from cells of slightly less and more volume with the shape and atoms relaxed, at 0 K", "program": "dft", "known_error": "In our tests of r²SCAN on nine mostly stiff crystals without moments, the gap's dE/d ln V was on average 1.0 eV from the measured one and its dE/dP 7 meV per GPa, though a soft crystal's error per GPa can be many times that."}, "notes": ["The slopes leave out spin–orbit coupling, which can change them.", "The remaining notes are on the crystal's structure and ground state.", "The gap in r²SCAN is typically 20 to 30% too narrow, by our tests."], "caution": "The crystal's structure or ground state is in some doubt; see the notes after the results.", "values": {"gap_slope_with_pressure_meV_per_GPa": -12.5, "gap_slope_with_log_volume_eV": 1.77, "least_direct_gap_slope_with_log_volume_eV": 1.7, "hydrostatic_bulk_modulus_GPa": 142}, "structure": {"cell": {"a": 5.891, "b": 8.334, "c": 17.685}, "sites": [["Ba", "4g", 0, 0.234, 0], ["Ba", "8l", 0, 0.2586, 0.3383], ["In", "2b", 0, 0.5, 0.5], ["In", "2c", 0.5, 0.5, 0], ["In", "4i", 0, 0, 0.1701], ["W", "4j", 0.5, 0, 0.3332], ["O", "4h", 0, 0.2424, 0.5], ["O", "8l", 0, 0.2694, 0.1714], ["O", "8m", 0.2495, 0, 0.0872], ["O", "8m", 0.2636, 0, 0.2563], ["O", "8m", 0.2713, 0, 0.4095]], "relaxed_in": "r²SCAN", "starting_structure": "a calculated one from the Materials Project"}, "ground_state": {"method": "r²SCAN", "program": "dft", "energy_above_hull_meV_per_atom": 0, "band_gap_eV": 2.85, "band_gap_with_spin_orbit_eV": 2.8, "magnetic_order": "none"}, "notes_on_the_results": {"notes": ["With 2% less and more volume (steps of 0.02 in ln V), and the shape and atoms relaxed, the pressure changes by +2.98 and −2.69 GPa, which is a bulk modulus of 142 GPa. Each 1% of volume changes a by 0.33%, b by 0.34% and c by 0.33%.", "The r²SCAN gap changes by −36 meV when squeezed and by +34 meV when stretched, so dE/d ln V is 1.77 eV and dE/dP is −12.5 meV per GPa.", "The least direct gap changes by −35 meV when squeezed and by +33 meV when stretched, so its dE/d ln V is 1.70 eV and its dE/dP is −12.0 meV per GPa.", "The remaining notes are on the crystal's structure and ground state.", "Learned potentials relaxed some other structures of this formula and put them higher, and DFT didn't calculate them, so one may still be lower."]}, "run_times": {"this_property": ["r²SCAN relaxation in a fixed cell, 6 runs (30 atoms, 120 k-points): from 20 s (2 steps) to 41 s (6 steps) on 16 vCPUs (AMD EPYC), summing to 3.2 min.", "r²SCAN single point with band energies, 3 runs (30 atoms, 24 k-points, bands at 25 k-points): 9 to 13 s each on 16 vCPUs (AMD EPYC), summing to 34 s.", "Together these used 61 vCPU-minutes."]}}